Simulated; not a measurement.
{"formula": "CaPtGa2Al", "space_group": "Imm2", "property": "relaxed structure and formation energy", "method": {"name": "r²SCAN", "program": "dft", "known_error": "On alloys and other crystals with few anions or none in our tests, it missed measured formation enthalpies by 0.05 eV per atom and volumes by 1.5% on average. Its competing phases and elements may have used any of our builds. Put on one zero, their energies agreed within 0.13 meV per atom in nine of ten, but about one magnetic run in fifty ended in another state."}, "notes": ["A learned potential took the relaxation's first steps, and DFT finished it. No distortion of lower symmetry was looked for, except any that an order of spins or orbitals brings, so the crystal may be unstable against one.", "The values with spin–orbit coupling rest on a further run, with no atom moved. All the others leave it out.", "The hull is built from a list of measured and predicted phases of these elements, in the same method. Most of those were relaxed by a learned potential and then loosely by DFT, which in a few left the potential's cell as it was.", "In our tests the cohesive energies of 22 transition metals missed by 0.4 eV per atom on average, and a compound carries its elements' errors in proportion.", "The states at the Fermi level are averaged over about 0.1 eV.", "A label such as Ga1 counts that element's sites, in the structure's order.", "The formation energy is relative to fcc Ca, fcc Pt, α-Ga and fcc Al.", "Our list of phases has no other structure of this formula, so none was compared."], "structure": {"cell": {"a": 4.147, "b": 4.226, "c": 10.945}, "sites": [["Ca", "2a", 0, 0, 0], ["Pt", "2a", 0, 0, 0.3769], ["Ga", "2a", 0, 0, 0.6037], ["Ga", "2b", 0, 0.5, 0.2503], ["Al", "2b", 0, 0.5, 0.7523]], "relaxed_in": "r²SCAN", "before_relaxation": {"source": "a calculated one from the Alexandria database", "space_group": "Imm2", "cell": {"a": 4.169, "b": 4.245, "c": 11.13}, "sites": [["Ca", "2a", 0, 0, 0], ["Pt", "2a", 0, 0, 0.3796], ["Ga", "2a", 0, 0, 0.6044], ["Ga", "2b", 0, 0.5, 0.2523], ["Al", "2b", 0, 0.5, 0.7547]]}}, "values": {"formation_energy_eV_per_atom": -0.771, "energy_above_hull_meV_per_atom": 58, "cohesive_energy_eV_per_atom": 4.18, "band_gap_eV": 0.0, "states_at_fermi_level_per_eV_per_atom": 0.36, "unenhanced_sommerfeld_coefficient_mJ_per_K2_per_mol_of_atoms": 0.84, "density_g_per_cm3": 6.95, "volume_Å3_per_atom": 19.18, "magnetic_order": "none", "formation_energy_with_spin_orbit_eV_per_atom": -0.763, "band_gap_with_spin_orbit_eV": 0.0, "states_at_fermi_level_with_spin_orbit_per_eV_per_atom": 0.36, "dimensions_of_bonding": 3, "is_polar": true, "nearest_neighbours_Å": {"Pt–Al": 2.48, "Pt–Ga": 2.48, "Ca–Ga": 3.17}, "neighbours": {"Ca": "8 Ga (4 at 3.17, 2 at 3.43 and 2 at 3.46 Å), 4 Pt at 3.25 Å and 4 Al (2 at 3.44 and 2 at 3.45 Å)", "Pt": "2 Al at 2.48 Å, 3 Ga (1 at 2.48 and 2 at 2.53 Å) and 4 Ca at 3.25 Å", "Ga1": "1 Pt at 2.48 Å, 2 Ga at 2.62 Å, 2 Al at 2.67 Å and 4 Ca at 3.17 Å", "Ga2": "2 Pt at 2.53 Å, 2 Ga at 2.62 Å, 4 Al at 2.96 Å and 4 Ca (2 at 3.43 and 2 at 3.46 Å) [distorted cuboctahedron]", "Al": "2 Pt at 2.48 Å, 6 Ga (2 at 2.67 and 4 at 2.96 Å) and 4 Ca (2 at 3.44 and 2 at 3.45 Å) [distorted cuboctahedron]"}, "lowest_mixture_of_other_formulas": [{"formula": "CaGa2", "space_group": "P6_3/mmc", "share_of_atoms": 0.4, "formation_energy_eV_per_atom": -0.601, "structure_is_from": "the Materials Project"}, {"formula": "Pt2Al3", "space_group": "P-3m1", "share_of_atoms": 0.333, "formation_energy_eV_per_atom": -1.083, "structure_is_from": "the Materials Project"}, {"formula": "CaPtGa2", "space_group": "Cmcm", "share_of_atoms": 0.267, "formation_energy_eV_per_atom": -0.853, "structure_is_by_analogy": true}], "energy_above_that_mixture_meV_per_atom": 58}, "notes_on_the_results": {"notes": ["No moments survive from a start with parallel spins."]}, "run_times": {"relaxation_and_ground_state": ["The learned potential PET-MAD, first guess at the structure, which DFT may not use (5 atoms): 16 s on 4 vCPUs (AMD EPYC).", "r²SCAN single point, 4 runs (5 atoms): from 9 s (120 k-points, spin-polarised) to 16 s (432 k-points, spin-polarised, light settings) on 4 vCPUs (AMD EPYC), summing to 52 s.", "r²SCAN relaxation (5 atoms, 392 k-points, 5 steps): 16 s on 4 vCPUs (AMD EPYC).", "r²SCAN relaxation (5 atoms, 864 k-points, 5 steps): 11 s on 16 vCPUs (AMD EPYC).", "r²SCAN single point with band energies (5 atoms, 480 k-points, bands at 331 k-points): 22 s on 4 vCPUs (AMD EPYC).", "r²SCAN single point with density of states (5 atoms, 243 k-points, 1,944-point k-mesh for the density of states): 16 s on 4 vCPUs (AMD EPYC).", "r²SCAN+SOC single point with density of states (5 atoms, 243 k-points, 1,944-point k-mesh for the density of states): 18 s on 16 vCPUs (AMD EPYC).", "Together these used 16 vCPU-minutes."]}}